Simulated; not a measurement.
{"formula": "NdN", "space_group": "Fm-3m", "property": "relaxed structure and ground state", "method": {"name": "r²SCANh", "program": "our DFT code", "in_general": "The crystal is relaxed with density functional theory in our DFT code, a plane-wave PAW code, using r²SCANh, a hybrid of r²SCAN with a tenth of exact exchange, with spin. DFT starts from a learned potential's guess (PET-MAD or PET-OMat) where that lies near the starting structure, and from the starting structure too where the guess goes far. A few collinear magnetic orders are tried wherever a moment survives, and the relaxation keeps the starting symmetry unless such an order lowers it. All this is at 0 K, for perfectly ordered crystals, without zero-point energy, spin–orbit coupling, a Hubbard U or long-range dispersion forces. Here r²SCAN relaxes each crystal first and searches its magnetic orders. r²SCANh then relaxes it again on a coarser k-mesh, and its energy is corrected to the usual mesh by the change that r²SCAN shows between the two. That leaves an error of about 2 meV per atom in an insulator, and up to 20 in a metal. Where both functionals give a crystal no moments and a gap of over 0.15 eV, and r²SCAN shows that the coarser mesh displaces its structure, that is corrected in the same way.", "caveats": ["Holding 4f in the core can leave false steps in formation energy against La and Lu, which keep it in the valence. We haven't measured them in r²SCANh. A frozen 4f shell overstates the lanthanides' contraction. In our r²SCAN tests against measured cells, insulators' volumes were typically 2% too large with Pr or Nd and 1 to 2% too small with Dy to Tm, against 0.5% too large with Y, La or Lu.", "Our PAW files hold the 4f electrons of Nd in the core, as those of a trivalent ion, so its 4f moments and levels are left out unless a method treats that shell by name."]}, "notes": ["Nd is calculated as trivalent, with its 4f electrons held in the core, so their moment and levels are left out. Its PAW file is pslibrary's, regenerated by Quantum ESPRESSO 7.5's atomic code with an added f projector that was set by agreement with VASP.", "Holding 4f in the core can leave false steps in formation energy against La and Lu, which keep it in the valence. We haven't measured them in r²SCANh. A frozen 4f shell overstates the lanthanides' contraction. In our r²SCAN tests against measured cells, insulators' volumes were typically 2% too large with Pr or Nd and 1 to 2% too small with Dy to Tm, against 0.5% too large with Y, La or Lu."], "values": {"volume_Å3_per_atom": 17.11, "density_g_per_cm3": 7.68, "formation_energy_eV_per_atom": -1.614, "band_gap_eV": 0.62, "least_direct_gap_eV": 0.72, "magnetic_order_without_4f_moments": "none"}, "structure": {"cell": {"a": 5.153}, "sites": [["Nd", "4a", 0, 0, 0], ["N", "4b", 0.5, 0.5, 0.5]], "relaxed_in": "r²SCANh", "starting_structure": "a measured one from the Crystallography Open Database", "before_relaxation": {"space_group": "Fm-3m", "cell": {"a": 5.132}, "sites": [["Nd", "4a", 0, 0, 0], ["N", "4b", 0.5, 0.5, 0.5]]}}, "measured": ["Measured at an unlisted temperature: a = 5.132 Å (Monatshefte für Chemie 111, 945, 1980; COD 1537963). The relaxed volume is 1.2% larger."], "notes_on_the_results": {"notes": ["Relaxed NdN: space group Fm-3m, 2 atoms in the primitive cell, 17.11 Å³ per atom, 7.68 g/cm³", "Neighbours: Nd has 6 N at 2.58 Å and 12 Nd at 3.64 Å [NdN₆ octahedron]. N has 6 Nd at 2.58 Å.", "Formation energy: −1.614 eV per atom, from double hcp Nd (space group P6_3/mmc) and N₂ molecules.", "Magnetism: no moments. Nd's 4f moment is left out, since its 4f electrons are held in the core.", "r²SCAN had relaxed the crystal to 17.14 Å³ per atom.", "Band gap (r²SCANh): 0.62 eV, indirect, from Γ to X. The least direct gap is 0.72 eV, at X. On this structure r²SCAN's gap is 0.12 eV, and its least direct gap is 0.21 eV."]}, "run_times": {"this_calculation": ["Our DFT code, r²SCAN single point, 7 runs (2 atoms): from 3 s (10×10×10 k-mesh) to 8 s (7×7×7 k-mesh, spin-polarised, light settings) on 4 vCPUs, summing to 37 s.", "Our DFT code, r²SCAN relaxation (2 atoms, 8×8×8 k-mesh, 5 steps): 7 s on 4 vCPUs (Intel Xeon).", "Our DFT code, r²SCANh relaxation (2 atoms, 6×6×6 k-mesh, 4 steps): 17 s on 16 vCPUs (Intel Xeon).", "Our DFT code, r²SCAN single point with band energies, 3 runs (2 atoms, 9×9×9 k-mesh): from 3 s (bands at 13 k-points) to 4 s (bands at 3 k-points) on 4 vCPUs (AMD EPYC), summing to 11 s.", "Our DFT code, r²SCANh single point (2 atoms, 432 k-points): 4 s on 16 vCPUs (AMD EPYC).", "Our DFT code, r²SCANh single point with band energies, 2 runs (2 atoms, 432 k-points): 9 s (bands at 1 k-point) and 21 s (bands at 4 k-points) on 16 vCPUs (Intel Xeon).", "Together these used 17 vCPU-minutes."]}}